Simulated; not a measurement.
{"series": "Knocking Al, kicked with one shared ligand, off bare Al(110), along the normal, after a modification (added F)", "what_changes": "the coverage, and with it the site", "about": "These values are gathered from the members' own records, and the series may have further members that aren't given here. A pair of members is compared in the methods that have both. The methods disagree on it if two put it in opposite orders, each by more than any stated margin, and it's otherwise too close to tell if one is within that margin. Signs are counted likewise. A percentage is null where the mean size is within the margin. Agreement between methods doesn't show that they're right.", "quantities": [{"quantity": "the least kick that takes it off, in eV", "methods_and_checks": ["Molecular dynamics in r²SCAN in VASP, on few k-points, with each threshold found to within 3%. Where surfaces are compared, each has one site, chosen for its few bonds to the host, and beside a foreign atom if any is. It needn't be the easiest site. A group's atoms all get the same velocity, and the threshold for a recoil of just one of them could be quite different. A sample was searched again in other functionals. Three thresholds in r²SCAN were checked against electron-beam damage. A threshold's largest part is the energy to free an atom, which was checked by 24 elements' cohesive energies, without zero-point or spin–orbit terms. In r²SCAN those are a mean of 0.36 eV (6%) off, and the differences between elements 0.51 eV (25%), of which 94% have the right sign. The three thresholds meet the marks that were set beforehand, but those differences miss theirs, of 20%, so a comparison between elemental solids is rough."], "members": [{"member": "6 in the cell, or 6.7 per nm²: AlF from atom 59, with 8 bonds to Al", "r²SCAN": 4.36}, {"member": "8 in the cell, or 8.9 per nm²: AlF from atom 40, with 8 bonds to Al", "note": "It probably has to squeeze past another atom. After a weaker kick it comes back while moving fast sideways, and might then bounce off.", "r²SCAN": 5.88}, {"member": "12 in the cell, or 13.3 per nm²: AlF from atom 63, with 7 bonds to Al and F", "r²SCAN": 12.0}]}, {"quantity": "the frozen removal energy, in eV", "methods_and_checks": ["In VASP, on few k-points. The energy to take the kicked atoms far away with every atom frozen, theirs and the slab's, as single points on the r²SCAN structure. The slab and the free atoms are each neutral, and each the lowest that a few starting spins led to. The other methods start from r²SCAN's electronic states, and only rVV10 has long-range dispersion. Nothing relaxes, so it's more than a desorption energy. It can't be measured."], "members": [{"member": "6 in the cell, or 6.7 per nm²: AlF from atom 59, with 8 bonds to Al", "r²SCAN": 4.17, "r²SCAN+rVV10": 4.38, "PBEsol": 3.98, "RPBE": 3.05}, {"member": "8 in the cell, or 8.9 per nm²: AlF from atom 40, with 8 bonds to Al", "r²SCAN": 4.57, "r²SCAN+rVV10": 4.77, "PBEsol": 4.34, "RPBE": 3.42}, {"member": "12 in the cell, or 13.3 per nm²: AlF from atom 63, with 7 bonds to Al and F", "r²SCAN": 8.13, "r²SCAN+rVV10": 8.37, "PBEsol": 7.54, "RPBE": 6.0}], "agreement": {"margin": 0.1, "all methods": {"on_each_member's_sign": {"agree": 3, "disagree": 0}, "on_each_pair's_order": {"agree": 3, "disagree": 0}}, "r²SCAN+rVV10 against r²SCAN": {"on_each_member's_sign": {"agree": 3, "disagree": 0}, "on_each_pair's_order": {"agree": 3, "disagree": 0}, "mean_difference": 0.217, "mean_absolute_difference_as_percent_of_the_mean_size": 3.9, "mean_absolute_difference_in_changes_between_members_as_percent_of_their_mean_size": 1.0}, "PBEsol against r²SCAN": {"on_each_member's_sign": {"agree": 3, "disagree": 0}, "on_each_pair's_order": {"agree": 3, "disagree": 0}, "mean_difference": -0.337, "mean_absolute_difference_as_percent_of_the_mean_size": 6.0, "mean_absolute_difference_in_changes_between_members_as_percent_of_their_mean_size": 10.1}, "RPBE against r²SCAN": {"on_each_member's_sign": {"agree": 3, "disagree": 0}, "on_each_pair's_order": {"agree": 3, "disagree": 0}, "mean_difference": -1.47, "mean_absolute_difference_as_percent_of_the_mean_size": 26.1, "mean_absolute_difference_in_changes_between_members_as_percent_of_their_mean_size": 25.5}}}]}